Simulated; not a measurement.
{"formula": "C15H19NO2", "space_group": "P-1", "property": "effective masses", "method": {"name": "r²SCAN+rVV10 without spin–orbit coupling or phonons, as the bare bands' conductivity masses, averaged over each edge's carriers at 300 K", "program": "The DFT code and BoltzTraP2 26.3.1"}, "notes": ["A carrier's mass is the harmonic mean over directions.", "The distance to the next band is the least at one k-point, among the states within 0.1 eV of the edge.", "A density-of-states mass gives the effective density of states at 300 K, and can lie under the conductivity mass where a band isn't parabolic.", "Values are capped at 50 mₑ. A heavier mass is only rough, and the interpolation's noise can make it far too light.", "Coordinates of k are in the reciprocal axes of the conventional cell.", "The remaining notes are on the crystal's structure and ground state.", "In a crystal of molecules, the gap in r²SCAN+rVV10 was typically 35 to 45% narrower than by G₀W₀ in our tests."], "structure": {"cell": {"a": 7.972, "b": 8.529, "c": 9.379, "alpha": 99.74, "beta": 98.19, "gamma": 110.06}, "sites": [["C", "2i", -0.0049, 0.3088, 0.1616], ["C", "2i", 0.066, 0.2547, 0.2959], ["C", "2i", 0.1126, 0.3161, 0.0717], ["C", "2i", 0.1542, 0.1355, 0.2245], ["C", "2i", 0.2167, 0.5778, 0.4364], ["C", "2i", 0.2428, 0.4093, 0.3877], ["C", "2i", 0.2548, 0.1841, 0.7262], ["C", "2i", 0.2625, 0.267, 0.1444], ["C", "2i", 0.2864, 0.7537, 0.1981], ["C", "2i", 0.3469, 0.3767, 0.7552], ["C", "2i", 0.3796, 0.4131, 0.2837], ["C", "2i", 0.3894, 0.1103, 0.6691], ["C", "2i", 0.3981, 0.8763, 0.1153], ["C", "2i", 0.4307, 0.7312, 0.3122], ["C", "2i", 0.4422, -0.0036, 0.7622], ["H", "2i", 0.0322, 0.7962, 0.6374], ["H", "2i", 0.0556, 0.019, 0.1469], ["H", "2i", 0.1136, 0.3642, 0.9717], ["H", "2i", 0.1182, 0.6485, 0.8491], ["H", "2i", 0.1047, 0.586, 0.3592], ["H", "2i", 0.124, 0.1438, 0.6479], ["H", "2i", 0.1862, 0.5887, 0.5467], ["H", "2i", 0.1902, 0.6325, 0.1267], ["H", "2i", 0.2093, 0.8148, 0.2594], ["H", "2i", 0.2414, 0.1029, 0.3058], ["H", "2i", 0.2229, 0.1487, 0.8286], ["H", "2i", 0.2945, 0.3735, 0.4864], ["H", "2i", 0.3467, 0.2289, 0.0748], ["H", "2i", 0.3276, 0.9189, 0.8032], ["H", "2i", 0.3183, 0.9364, 0.0567], ["H", "2i", 0.3407, 0.0461, 0.5516], ["H", "2i", 0.4456, 0.8056, 0.0318], ["H", "2i", 0.4854, 0.3729, 0.3341], ["H", "2i", 0.4874, 0.9079, 0.6945], ["O", "2i", 0.2755, 0.4813, 0.7844], ["O", "2i", 0.3811, 0.7234, 0.4503], ["N", "2i", 0.4774, 0.5822, 0.2608]], "relaxed_in": "r²SCAN+rVV10", "starting_structure": "a measured one from the Crystallography Open Database"}, "values": {"electron_mass_mₑ": 12, "electron_masses_by_direction_mₑ": {"at 5° from [111]": 8.8, "at 13° from [11−1]": 10, "at 16° from [1−10]": 24}, "electron_density_of_states_mass_mₑ": 10, "effective_density_of_conduction_states_at_300_K_per_cm3": 8.5e+20, "conduction_bottom_at": "zone-boundary point k = (0.5, 0, −0.5)", "distance_to_the_next_conduction_band_eV": 0.0, "hole_mass_mₑ": 12, "hole_masses_by_direction_mₑ": {"at 11° from the normal to the ac plane": 5.8, "at 6° from [101]": 16, "at 12° from [10−1]": "over 50"}, "hole_density_of_states_mass_mₑ": 12, "effective_density_of_valence_states_at_300_K_per_cm3": 1e+21, "valence_top_at": "Γ", "distance_to_the_next_valence_band_eV": 0.0}, "ground_state": {"method": "r²SCAN+rVV10", "program": "dft", "energy_above_hull_meV_per_atom": 165, "magnetic_order": "none"}, "notes_on_the_results": {"notes": ["The valence band comes within 0.02 eV of its top at the zone-boundary point k = (0.5, 0, −0.5) too.", "Holes, whose edge lies at Γ: 5.78 mₑ at 11° from the normal to the ac plane, 15.6 at 6° from [101] and 250 at 12° from [10−1], with a harmonic mean of 12.4. Their band comes within 0.02 eV of that edge at the zone-boundary point k = (0.5, 0, −0.5), where the gap counts as direct. Their density-of-states mass, with all bands and valleys, is 11.8 mₑ. At the edge's own wavevector, the next band lies 0.09 eV lower. Among the states within 0.1 eV of the edge, that vertical distance falls to zero.", "The remaining notes are on the crystal's structure and ground state.", "Its volume ends 8% smaller than in the measured structure from which it began. The calculation leaves out thermal and zero-point expansion."], "on_the_method": {"known_error": "We have no test on crystals of molecules or on bands as narrow as its electrons' and holes', whose masses depend strongly on the functional, and whose real carriers often hop as small polarons."}}, "run_times": {"this_property": ["r²SCAN+rVV10 single point with band energies, 5 runs (74 atoms, 18 k-points): from 11 s (bands at 1 k-point) to 78 s (bands at 320 k-points) on 16 vCPUs, summing to 3.4 min.", "BoltzTraP2, band interpolation and Boltzmann transport (74 atoms, 8 bands, 317 irreducible k-points): 4 s on 4 vCPUs (AMD EPYC).", "Together these used 55 vCPU-minutes."]}}